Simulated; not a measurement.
{"formula": "Cs3Pb2PaSe6", "space_group": "C2/m", "property": "electric field gradients and quadrupole couplings", "method": {"name": "r²SCAN+rVV10", "program": "dft", "known_error": "In our tests on 74 crystals, 83 quadrupole couplings of various elements lay typically 10% from the measured ones, and within 25% four times in five, though small ones can be far off."}, "notes": ["The gradients are for atoms at rest. Vzz is the tensor's principal value of largest size. A coupling is the size of eQVzz/h, for the isotope's tabulated quadrupole moment Q (Stone, IAEA, INDC(NDS)-0833, 2021). A site's number counts its element's sites in the structure's order. The gradients are calculated with harder PAW data than usual, which can change the gradients at elements other than Pa by about a tenth.", "Spin–orbit coupling is left out, which can move the gradients at and beside Pb and Pa. In our tests it moved some heavy elements' by next to nothing, and Bi's in Bi₂Se₃ by over half.", "The remaining notes are on the crystal's structure and ground state.", "Few compounds of Pa have been made, so a missing competing phase is likelier than usual.", "Without spin–orbit coupling, the gap in r²SCAN+rVV10 of a compound of Pb, Bi or Po can be far wider than the real one, as it is in PbTe and Bi₂Te₃.", "With spin–orbit coupling a gap in r²SCAN+rVV10 is usually too narrow, so it needn't be nearer the real one than the gap without."], "values": {"sites": {"Cs1": {"Vzz_1e21_V_per_m2": -13.1, "asymmetry": 0.12, "isotope": "133Cs", "quadrupole_coupling_size_MHz": 1.08, "highest_NQR_line_MHz": 0.232}, "Cs2": {"Vzz_1e21_V_per_m2": -12.1, "asymmetry": 0.08, "isotope": "133Cs", "quadrupole_coupling_size_MHz": 1.0, "highest_NQR_line_MHz": 0.215}, "Pb": {"Vzz_1e21_V_per_m2": -2.42, "asymmetry": 0.73}, "Pa": {"Vzz_1e21_V_per_m2": 8.96, "asymmetry": 0.28, "Vzz_axis": "at 58° to its shortest bond (to Se)"}, "Se1": {"Vzz_1e21_V_per_m2": -6.74, "asymmetry": 0.3}, "Se2": {"Vzz_1e21_V_per_m2": -6.89, "asymmetry": 0.04}}}, "structure": {"cell": {"a": 7.634, "b": 13.149, "c": 8.564, "beta": 106.92}, "sites": [["Cs", "2a", 0, 0, 0], ["Cs", "4g", 0, 0.321, 0], ["Pb", "4h", 0, 0.165, 0.5], ["Pa", "2d", 0, 0.5, 0.5], ["Se", "4i", 0.2624, 0, 0.6961], ["Se", "8j", 0.215, 0.3474, 0.6895]], "relaxed_in": "r²SCAN+rVV10", "starting_structure": "a calculated one from the Alexandria database"}, "ground_state": {"method": "r²SCAN+rVV10", "program": "dft", "energy_above_hull_meV_per_atom": 0, "magnetic_order": "none"}, "run_times": {"this_property": ["r²SCAN+rVV10 single point with electric field gradients (12 atoms, 100 k-points, 800 eV cutoff): 31 s on 16 vCPUs (AMD EPYC)."]}}